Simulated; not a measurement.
{"formula": "Mg2ZnTeO6", "space_group": "R3", "property": "Seebeck coefficient against doping and temperature", "of": {"carriers": "electrons"}, "method": {"name": "Boltzmann equation at a constant relaxation time, on HSE06's bands with spin–orbit coupling, as our own script fitted them to its levels and r²SCAN's", "program": "The DFT code and BoltzTraP2 26.3.1", "known_error": "In our only tests with gaps over 1 eV in r²SCAN, on three oxides and TiCoSb, whose gaps reach 2.2 eV, it fell short of all 14 measured coefficients, typically by a third."}, "notes": ["BoltzTraP2 interpolated the bands from 156 k-points that symmetry leaves distinct, and misses further points near the edges by about 1 meV.", "Each mass is that of one parabolic band with as many electrons and the same conductivity or Seebeck coefficient.", "The values without an axis are for grains of all orientations side by side.", "While one sign of carrier conducts, the coefficient depends on how the relaxation time changes with energy, and not on its length. The second set of values has scattering in proportion to the density of states, which in doped crystals missed measurements by more, nearly always falling short, and sometimes had the wrong sign.", "The highest power factor is sought among the dopings of 10¹⁷ to 10²¹ per cm³ that give the coefficient the carriers' own sign, and leave the Fermi level within 0.5 eV of the gap.", "Doping only moves the Fermi level in the static crystal's bands, which is crude at 10²¹ per cm³. Phonon drag and polarons are left out, and whether the crystal can be so doped or so heated isn't calculated.", "The remaining notes are on the crystal's structure and ground state.", "The gap in r²SCAN is typically 20 to 30% too narrow, by our tests."], "caution": "Some of these results are doubtful; see the notes after them.", "structure": {"cell": {"a": 5.161, "c": 13.894}, "sites": [["Mg", "3a", 0, 0, 0], ["Mg", "3a", 0, 0, 0.49], ["Zn", "3a", 0, 0, 0.2162], ["Te", "3a", 0, 0, 0.6953], ["O", "9b", 0.001, 0.7099, 0.6043], ["O", "9b", 0.0299, 0.3351, 0.7639]], "relaxed_in": "r²SCAN", "starting_structure": "a calculated one from the Alexandria database"}, "values": {"net_doping_per_cm3": [1e+18, 1e+19, 1e+20, 1e+21], "seebeck_coefficient_microvolt_per_K": {"300 K": [-369, -182, -53, null], "600 K": [-459, -265, -101, null], "900 K": [-513, -317, -140, null]}, "seebeck_coefficient_with_scattering_by_density_of_states_microvolt_per_K": {"300 K": [-319, -141, -31, null], "600 K": [-409, -217, -64, null], "900 K": [-460, -265, -95, null]}, "seebeck_coefficient_by_axis_microvolt_per_K": {"a": {"300 K": [-369, -182, -53, null], "600 K": [-459, -265, -101, null], "900 K": [-512, -316, -139, null]}, "c": {"300 K": [-369, -182, -54, null], "600 K": [-459, -265, -102, null], "900 K": [-514, -318, -141, null]}}, "conductivity_over_relaxation_time_1e18_per_ohm_m_s": {"300 K": [0.073, 0.72, 6.7, null], "600 K": [0.07, 0.7, 6.5, null], "900 K": [0.067, 0.67, 6.4, null]}, "conductivity_over_relaxation_time_by_axis_1e18_per_ohm_m_s": {"a": {"300 K": [0.071, 0.7, 6.5, null], "600 K": [0.068, 0.67, 6.3, null], "900 K": [0.065, 0.65, 6.1, null]}, "c": {"300 K": [0.077, 0.77, 7.1, null], "600 K": [0.075, 0.74, 7.0, null], "900 K": [0.072, 0.72, 6.8, null]}}, "fermi_level_above_the_conduction_band_bottom_eV": {"300 K": [-0.04, 0.03, 0.19, null], "600 K": [-0.15, -0.02, 0.18, null], "900 K": [-0.27, -0.08, 0.16, null]}, "conductivity_mass_in_electron_masses": {"300 K": [0.39, 0.39, 0.42, null], "600 K": [0.4, 0.4, 0.43, null], "900 K": [0.42, 0.42, 0.44, null]}, "seebeck_mass_in_electron_masses": {"300 K": [0.38, 0.38, 0.39, null], "600 K": [0.38, 0.38, 0.39, null], "900 K": [0.39, 0.39, 0.4, null]}, "highest_power_factor_over_relaxation_time_1e10_W_per_m_K2_s": {"300 K": 2.5, "600 K": 6.9, "900 K": 12}, "doping_at_that_power_factor_per_cm3": {"300 K": 2e+19, "600 K": 6e+19, "900 K": 1e+20}, "seebeck_coefficient_at_that_power_factor_microvolt_per_K": {"300 K": -131, "600 K": -135, "900 K": -137}, "gap_of_these_bands_eV": 4.17}, "ground_state": {"method": "r²SCAN", "program": "dft", "energy_above_hull_meV_per_atom": 25, "magnetic_order": "none"}, "notes_on_the_results": {"notes": ["The bands are r²SCAN's, corrected by a fit to HSE06's own levels at 46 k-points. Near the edges the fit misses a point that is left out of it by about 3 meV, on average.", "The bands have a gap of 4.17 eV, against a gap of 2.99 eV in r²SCAN with spin–orbit coupling.", "Within 0.3 eV of their bottom, the conduction bands have minima at Γ (one valley).", "A null Seebeck coefficient at one doping is where the Fermi level would lie over 0.5 eV beyond the gap, which wasn't calculated."]}, "run_times": {"this_property": ["r²SCAN+SOC single point with band energies, 4 runs (10 atoms, 98 k-points): from 6 s (bands at 28 k-points) to 10 s (bands at 103 k-points) on 16 vCPUs (AMD EPYC), summing to 31 s.", "Gaussian-process model of a hybrid's correction to the bands, 3 runs: 1 to 2 s each on 4 vCPUs (AMD EPYC), summing to 5 s.", "HSE06+SOC single point with band energies, 2 runs (10 atoms, 50 k-points, light settings): 60 s (bands at 20 k-points) and 62 s (bands at 16 k-points) on 16 vCPUs (AMD EPYC).", "BoltzTraP2, band interpolation and Boltzmann transport (10 atoms, 20 bands, 156 irreducible k-points): 12 s on 4 vCPUs (AMD EPYC).", "BoltzTraP2, band interpolation and search for valleys (10 atoms, 20 bands, 156 irreducible k-points): 3 s on 4 vCPUs (AMD EPYC).", "Together these used 42 vCPU-minutes."]}}